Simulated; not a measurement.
{"formula": "LiBi3S5", "space_group": "C2/m", "property": "electric field gradients and quadrupole couplings", "method": {"name": "r²SCAN", "program": "dft", "known_error": "In our tests on 74 crystals, 83 quadrupole couplings of various elements lay typically 10% from the measured ones, and within 25% four times in five, though small ones can be far off."}, "notes": ["The gradients are for atoms at rest. Vzz is the tensor's principal value of largest size. A coupling is the size of eQVzz/h, for the isotope's tabulated quadrupole moment Q (Stone, IAEA, INDC(NDS)-0833, 2021, and for Bi arXiv:2503.19488). A site's number counts its element's sites in the structure's order. The gradients are calculated with harder PAW data than usual, which can change the gradients at elements other than Bi by about a tenth.", "Spin–orbit coupling is left out, which can move the gradients at and beside Bi. In our tests it moved some heavy elements' by next to nothing, and Bi's in Bi₂Se₃ by over half.", "The remaining notes are on the crystal's structure and ground state.", "Without spin–orbit coupling, the gap in r²SCAN of a compound of Pb, Bi or Po can be far wider than the real one, as it is in PbTe and Bi₂Te₃.", "With spin–orbit coupling a gap in r²SCAN is usually too narrow, so it needn't be nearer the real one than the gap without."], "caution": "Some of these results are doubtful; see the notes after them.", "structure": {"cell": {"a": 13.141, "b": 4.006, "c": 16.744, "beta": 94.5}, "sites": [["Li", "2a", 0, 0, 0], ["Li", "2d", 0, 0.5, 0.5], ["Bi", "4i", 0.0223, 0, 0.2814], ["Bi", "4i", 0.2395, 0, 0.6061], ["Bi", "4i", 0.2816, 0, 0.1054], ["S", "4i", 0.0725, 0, 0.8645], ["S", "4i", 0.1313, 0, 0.4477], ["S", "4i", 0.3447, 0, 0.7547], ["S", "4i", 0.3535, 0, 0.9666], ["S", "4i", 0.3995, 0, 0.3553]], "relaxed_in": "r²SCAN", "starting_structure": "a calculated one from the Open Quantum Materials Database"}, "values": {"sites": {"Li1": {"Vzz_1e21_V_per_m2": -0.096, "asymmetry": 0.27, "isotope": "7Li", "quadrupole_coupling_size_MHz": 0.092, "highest_NQR_line_MHz": 0.047}, "Li2": {"Vzz_1e21_V_per_m2": -0.1, "asymmetry": 0.13, "isotope": "7Li", "quadrupole_coupling_size_MHz": 0.097, "highest_NQR_line_MHz": 0.049}, "Bi1": {"Vzz_1e21_V_per_m2": -8.03, "asymmetry": 0.02, "Vzz_axis": "towards a neighbouring S", "isotope": "209Bi", "quadrupole_coupling_size_MHz": 81.9, "highest_NQR_line_MHz": 13.7}, "Bi2": {"Vzz_1e21_V_per_m2": -4.55, "asymmetry": 0.46, "Vzz_axis": "towards a neighbouring S", "isotope": "209Bi", "quadrupole_coupling_size_MHz": 46.4, "highest_NQR_line_MHz": 7.61}, "Bi3": {"Vzz_1e21_V_per_m2": -40.2, "asymmetry": 0.05, "Vzz_axis": "towards a neighbouring S", "isotope": "209Bi", "quadrupole_coupling_size_MHz": 411, "highest_NQR_line_MHz": 68.4}, "S1": {"Vzz_1e21_V_per_m2": 6.89, "asymmetry": 0.85, "isotope": "33S", "quadrupole_coupling_size_MHz": 11.6, "highest_NQR_line_MHz": 6.44}, "S2": {"Vzz_1e21_V_per_m2": -0.82, "asymmetry": 0.81, "isotope": "33S", "quadrupole_coupling_size_MHz": 1.37, "highest_NQR_line_MHz": 0.755}, "S3": {"Vzz_1e21_V_per_m2": -1.54, "asymmetry": 0.43, "isotope": "33S", "quadrupole_coupling_size_MHz": 2.59, "highest_NQR_line_MHz": 1.33}, "S4": {"Vzz_1e21_V_per_m2": 7.75, "asymmetry": 0.04, "isotope": "33S", "quadrupole_coupling_size_MHz": 13.0, "highest_NQR_line_MHz": 6.51}, "S5": {"Vzz_1e21_V_per_m2": -9.32, "asymmetry": 0.08, "isotope": "33S", "quadrupole_coupling_size_MHz": 15.6, "highest_NQR_line_MHz": 7.83}}}, "ground_state": {"method": "r²SCAN", "program": "dft", "energy_above_hull_meV_per_atom": 0, "magnetic_order": "none"}, "notes_on_the_results": {"notes": ["By Löwdin's projections, Bi1's p orbital along the axis of Vzz holds 0.73 electrons, and the two across it 0.72 each on average; Bi2's p orbital along the axis of Vzz holds 0.73 electrons, and the two across it 0.71 each on average; Bi3's p orbital along the axis of Vzz holds 0.79 electrons, and the two across it 0.70 each on average. These counts move charge from anions to cations, so they compare only between sites with like neighbours, and to about 0.03 electron. In our tests an imbalance of under 0.2 electron followed the gradient poorly.", "Where the asymmetry is near 1, Vzz's sign and axis say little."]}, "run_times": {"this_property": ["r²SCAN single point with electric field gradients (18 atoms, 108 k-points, 800 eV cutoff): 16 s on 16 vCPUs (AMD EPYC).", "r²SCAN single point (18 atoms, 108 k-points): 17 s on 16 vCPUs (Intel Xeon).", "Together these used 8.8 vCPU-minutes."]}}